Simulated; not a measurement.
{"formula": "SrCu2Al5", "space_group": "Immm", "property": "electric field gradients and quadrupole couplings", "method": {"name": "r²SCAN", "program": "dft", "known_error": "In our tests on 74 crystals, 83 quadrupole couplings of various elements lay typically 10% from the measured ones, and within 25% four times in five, though small ones can be far off."}, "notes": ["The gradients are for atoms at rest. Vzz is the tensor's principal value of largest size. A coupling is the size of eQVzz/h, for the isotope's tabulated quadrupole moment Q (Stone, IAEA, INDC(NDS)-0833, 2021). A site's number counts its element's sites in the structure's order."], "caution": "Some of these results are doubtful; see the notes after them.", "structure": {"cell": {"a": 4.032, "b": 7.225, "c": 9.789}, "sites": [["Sr", "2a", 0, 0, 0], ["Cu", "4j", 0.5, 0, 0.2581], ["Al", "2d", 0.5, 0, 0.5], ["Al", "8l", 0, 0.186, 0.3446]], "relaxed_in": "r²SCAN", "starting_structure": "a calculated one, made by putting other elements into a structure from the Materials Project or the Crystallography Open Database and relaxing it with the learned potential PET-OMat"}, "values": {"sites": {"Sr": {"Vzz_1e21_V_per_m2": 4.68, "asymmetry": 0.02, "isotope": "87Sr", "quadrupole_coupling_size_MHz": 34.5, "highest_NQR_line_MHz": 5.76}, "Cu": {"Vzz_1e21_V_per_m2": 0.51, "asymmetry": 0.02, "Vzz_axis": "along b", "isotope": "63Cu", "quadrupole_coupling_size_MHz": 2.73, "highest_NQR_line_MHz": 1.37}, "Al1": {"Vzz_1e21_V_per_m2": -3.16, "asymmetry": 0.13, "isotope": "27Al", "quadrupole_coupling_size_MHz": 11.2, "highest_NQR_line_MHz": 3.35}, "Al2": {"Vzz_1e21_V_per_m2": -1.79, "asymmetry": 0.63, "isotope": "27Al", "quadrupole_coupling_size_MHz": 6.35, "highest_NQR_line_MHz": 1.79}}}, "ground_state": {"method": "r²SCAN", "program": "dft", "energy_above_hull_meV_per_atom": 0, "magnetic_order": "none"}, "notes_on_the_results": {"notes": ["By Löwdin's projections, Cu's d orbitals hold 9.69 electrons, and dxy + dx²−y² − (dxz + dyz)/2 − dz² is +0.01, with z along the axis of Vzz. These counts move charge from anions to cations, so they compare only between sites with like neighbours, and to about 0.03 electron. A positive imbalance makes Vzz more positive, but uneven p orbitals, which aren't counted, often outweigh it.", "At Sr, Al1 and Al2, a coarser mesh of k-points may change the gradient by up to a quarter, or by 0.04 × 10²¹ V/m² where it is small."]}, "run_times": {"this_property": ["r²SCAN single point with electric field gradients, 2 runs (8 atoms): 10 s (1,536 k-points) and 18 s (2,880 k-points) on 16 vCPUs (AMD EPYC).", "r²SCAN single point (8 atoms, 640 k-points): 16 s on 4 vCPUs (AMD EPYC).", "Together these used 8.5 vCPU-minutes."]}}